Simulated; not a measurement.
{"formula": "BaCaZnAs2", "space_group": "Cmc2_1", "property": "electronic permittivity and Born charges", "method": {"name": "HSE06 perturbation theory, with the ions held, on the structure from r²SCAN+rVV10", "program": "dft", "known_error": "In our tests of HSE06 on 19 crystals without moments, the electronic permittivity was typically 2% from the measured one, and at worst 35% too low."}, "notes": ["The structure's stability wasn't tested in HSE06."], "caution": "Some of these results are doubtful; see the notes after them.", "values": {"electronic_permittivity": null, "refractive_index": null, "principal_refractive_indices": null, "birefringence": null, "reflectance_below_the_gap": null, "electronic_polarisability_Å3_per_formula_unit": null, "electronic_permittivity_tensor": null, "born_charges_e": null}, "structure": {"cell": {"a": 4.327, "b": 17.239, "c": 7.05}, "sites": [["Ba", "4a", 0, 0.2016, 0], ["Ca", "4a", 0, 0.023, 0.2969], ["Zn", "4a", 0, 0.4111, 0.1373], ["As", "4a", 0, 0.1578, 0.5457], ["As", "4a", 0, 0.4442, 0.5086]], "relaxed_in": "r²SCAN+rVV10", "starting_structure": "a guess, made by putting other elements into another crystal's structure, and relaxing or resizing it with learned potentials"}, "ground_state": {"method": "r²SCAN+rVV10", "program": "dft", "energy_above_hull_meV_per_atom": 0, "magnetic_order": "none"}, "notes_on_the_results": {"notes": ["Those differ slightly, which adds to the error of any difference between the runs, and can by itself fail a check.", "The numbers that follow are only as calculated, and are too unsure to count as results. The response to a field didn't converge with the k-points of our usual mesh, and no finer one was run.", "Electronic permittivity ε∞, with the ions held: 8.85 along a, 8.77 along b and 8.76 along c, with a mean of 8.80. Well below the gap and above the vibrations, the mean gives a refractive index of 2.966, and the birefringence is 0.016.", "Born charges in e, as means over directions: Ba +2.73 (principal values +2.04, +2.31 and +3.83), Ca +2.00 (principal values +1.44, +2.27 and +2.30), Zn +1.68 (principal values +1.39, +1.67 and +1.99), As1 −3.20 (principal values −3.38, −3.38 and −2.83), As2 −3.22 (principal values −3.51, −3.22 and −2.92).", "Where the gap without exact exchange is narrow or closed, as it is here, HSE06's electronic permittivity can be far off.", "The remaining notes are on the crystal's structure and ground state.", "At its size, the gap in r²SCAN+rVV10 is typically 20 to 40% too narrow, by our tests, and can be under half the real one."]}, "run_times": {"this_property": ["HSE06 single point (10 atoms, 36 k-points): 24 s on 16 vCPUs (AMD EPYC).", "HSE06 DFPT permittivity and Born charges with their ground state (10 atoms, 36 k-points): 11 min on 32 vCPUs (AMD EPYC).", "r²SCAN DFPT permittivity and Born charges with their ground state (10 atoms, 36 k-points): 1.8 min on 16 vCPUs (Intel Xeon).", "r²SCAN DFPT permittivity and Born charges with their ground state (10 atoms, 120 k-points, further k-points of its own for the field's response): 68 s on 16 vCPUs (AMD EPYC).", "Together these used 6.8 vCPU-hours."]}}